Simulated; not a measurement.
{"formula": "CsAgYBr5", "space_group": "C2/c", "property": "spin–orbit splittings at the band edges", "method": {"name": "r²SCAN with spin–orbit coupling", "program": "dft", "known_error": "In our tests on 11 semiconductors with no atom heavier than tellurium, r²SCAN's split-off energies were typically 5% under the measured ones (in Carrier and Wei, arXiv:cond-mat/0403409), while its gaps are usually too narrow, and its spin splittings have had only one test against measurement (Sakano et al., arXiv:1205.3005)."}, "notes": ["The bands, and so the gap, were made self-consistent with spin–orbit coupling, with no atom moved.", "The crystal has an inversion, which with time reversal keeps every level twofold, so no band's spins are split.", "The remaining notes are on the crystal's structure and ground state.", "r²SCAN+rVV10 puts Cu's and Ag's filled d levels too high, so such a compound's gap is typically 1 to 2 eV too narrow, and can close."], "values": {"r²SCAN_gap_without_the_coupling_eV": 3.34, "r²SCAN_gap_with_the_coupling_eV": 3.3, "valence_top_at": "Γ", "conduction_bottom_at": "Γ", "valence_spin_splitting_meV": 0, "valence_spin_splitting_coefficient_α_eV_Å": 0, "conduction_spin_splitting_meV": 0, "conduction_spin_splitting_coefficient_α_eV_Å": 0}, "structure": {"cell": {"a": 9.064, "b": 12.689, "c": 10.452, "beta": 107.49}, "sites": [["Cs", "4e", 0, 0.3564, 0.25], ["Ag", "4e", 0, 0.6757, 0.25], ["Y", "4a", 0, 0, 0], ["Br", "4e", 0, 0.0757, 0.25], ["Br", "8f", 0.1078, 0.1993, 0.591], ["Br", "8f", 0.196, 0.4294, 0.9589]], "relaxed_in": "r²SCAN+rVV10", "starting_structure": "a calculated one from the Alexandria database"}, "ground_state": {"method": "r²SCAN+rVV10", "program": "dft", "energy_above_hull_meV_per_atom": 56, "magnetic_order": "none"}, "notes_on_the_results": {"notes": ["Without the coupling, neither edge is a threefold level that lies clear of the other bands, so no split-off energy is given."]}, "run_times": {"this_property": ["r²SCAN single point (16 atoms, 18 k-points): 10 s on 4 vCPUs (Intel Xeon).", "r²SCAN single point (16 atoms, 84 k-points): 15 s on 16 vCPUs (Intel Xeon).", "r²SCAN single point with band energies (16 atoms, 18 k-points, bands at 52 k-points): 17 s on 16 vCPUs (Intel Xeon).", "r²SCAN single point with band energies (16 atoms, 18 k-points, bands at 5 k-points): 14 s on 4 vCPUs (Intel Xeon).", "r²SCAN+SOC single point with band energies (16 atoms, 18 k-points, with a search for the band edges over many further k-points): 23 s on 16 vCPUs (Intel Xeon).", "Together these used 16 vCPU-minutes."]}}